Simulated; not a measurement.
{"formula": "Ca5BC4Cl3", "space_group": "Cmcm", "property": "Bader charges", "method": {"name": "r²SCAN, with Bader's analysis of the density", "program": "our DFT code", "known_error": "In our tests on over 100 crystals, our DFT code's and VASP's mean charges of an element differed by 0.01 e in the median, and by about 0.3 e at most, in perchlorates, where our DFT code's match a calculation with all the electrons."}, "notes": ["Sites are numbered by element in the order of the structure's list, and are given only where an element's atoms differ by 0.05 e or more.", "A Bader charge is not an oxidation state: in a salt it's usually smaller, and in an alloy it also counts how the atoms share the space.", "Our own script averages the atoms' charges, and gives any maximum of the density on a bond between two like atoms of a non-metal or metalloid to those atoms."], "structure": {"cell": {"a": 3.855, "b": 13.923, "c": 18.658}, "sites": [["Ca", "4c", 0, 0.1575, 0.25], ["Ca", "8f", 0, 0.0532, 0.6406], ["Ca", "8f", 0, 0.3602, 0.5639], ["B", "4c", 0, 0.5358, 0.25], ["C", "8f", 0, 0.0409, 0.0135], ["C", "8f", 0, 0.448, 0.6736], ["Cl", "4c", 0, 0.8085, 0.25], ["Cl", "8f", 0, 0.2886, 0.0855]], "relaxed_in": "r²SCAN", "starting_structure": "a calculated one from the Materials Project"}, "values": {"mean_charges_e": {"Ca": 1.51, "B": 1.63, "C": -1.65, "Cl": -0.85}, "charges_of_unlike_sites_e": {"C1": -0.79, "C2": -2.51}, "mean_basin_volumes_Å3": {"Ca": 13.6, "B": 5.7, "C": 21.3, "Cl": 30.6}}, "ground_state": {"method": "r²SCAN", "program": "our DFT code", "energy_above_hull_meV_per_atom": 22, "magnetic_order": "none"}, "notes_on_the_results": {"notes": ["The remaining notes are on the crystal's structure and ground state.", "At its size, the gap in r²SCAN is typically 20 to 40% too narrow, by our tests, and can be under half the real one."]}, "run_times": {"this_property": ["Our DFT code, r²SCAN single point with Bader charges (26 atoms, 96 k-points): 23 s on 16 vCPUs (Intel Xeon)."]}}